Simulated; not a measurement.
{"formula": "MgNi2Bi4", "space_group": "Cmcm", "property": "surface energy and work function", "of": {"face": "(0 2 3)", "termination": "Bi, with Bi at 1.13 Å, MgBi at 1.57 Å, Ni at 1.80 Å and NiBi at 2.65 Å beneath it as cut"}, "method": {"name": "r²SCAN+rVV10 on a slab", "program": "dft", "known_error": "In our r²SCAN tests, work functions were 0.2 eV too low on average and up to 0.7 (37 faces of 16 crystals), and five elements' mean surface energies within 21% of measurement; compounds' are untested."}, "notes": ["The slab has no spin, so any moment that Ni would take up at the face is left out.", "The surface stress is rough: in our test on one face of a metal, it went from 0.8 to 1.9 N/m with the mesh and the thickness.", "Layers, chains or molecules can stay where the learned potential left them, with forces under the limit, so the outer atoms' moves are unsure.", "The cut isn't flat, but goes round some atoms.", "The cut breaks 8.5 Mg–Bi (3.20 Å) and 2.1 Mg–Ni (2.55 Å) bonds per nm², for the two new faces together.", "The slab is bare and stoichiometric. A learned potential (PET-OMat) chose its cut and starting positions, from which r²SCAN+rVV10 relaxed it. A reconstruction may have been missed, and no other thickness was tried.", "The values leave out spin–orbit coupling."], "caution": "Some of these results are doubtful; see the notes after them.", "structure": {"cell": {"a": 3.997, "b": 13.25, "c": 12.659}, "sites": [["Mg", "4c", 0, 0.2032, 0.25], ["Ni", "4c", 0, 0.0106, 0.25], ["Ni", "4c", 0, 0.3957, 0.25], ["Bi", "8f", 0, 0.1581, 0.6191], ["Bi", "8f", 0, 0.4358, 0.6173]], "relaxed_in": "r²SCAN+rVV10", "starting_structure": "a calculated one from the Open Quantum Materials Database", "slab": {"atoms": 42, "thickness_A": 10.7, "surface_cell": {"a": 4.0, "b": 23.65, "gamma": 85.2}}}, "values": {"surface_energy_J_per_m2": 0.58, "work_function_eV": 3.9, "tensile_surface_stress_averaged_over_directions_N_per_m": 0.5, "outer_atoms_move_out_from_slab_middle_A": {"Bi": -0.23}}, "ground_state": {"method": "r²SCAN+rVV10", "program": "dft", "energy_above_hull_meV_per_atom": 0, "magnetic_order": "none"}, "notes_on_the_results": {"notes": ["Another cut of this face, which the learned potential puts about as low or lower, wasn't calculated to the end or failed a check."]}, "run_times": {"this_property": ["The learned potential PET-OMat, first guess at the structure, which DFT may not use (14 atoms): 9 s on 4 vCPUs (Intel Xeon).", "The learned potential PET-OMat, screening and relaxations of candidate slabs, 4 runs: from 72 s (at most 112 atoms, 1 face) to 3.5 min (at most 132 atoms, 1 face) on 16 vCPUs (Intel Xeon), summing to 9.3 min.", "r²SCAN+rVV10 relaxation in a fixed cell, 4 runs (cell with vacuum): from 38 s (14 atoms, 60 k-points, 6 steps) to 5.2 min (42 atoms, 20 k-points, 13 steps) on 16 vCPUs, summing to 10 min.", "r²SCAN+rVV10 single point, 7 runs: from 36 s (14 atoms, 112 k-points, cell with vacuum) to 3.4 min (42 atoms, 42 k-points, cell with vacuum) on 16 vCPUs (Intel Xeon), summing to 13 min.", "Together these used 8.8 vCPU-hours.", "These runs were for 4 cuts of its faces together."]}}